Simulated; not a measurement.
{"material": "Fm-3m TaN(100) on Fm-3m Ca(100)", "family": "joints between two conductors", "design": {"substrate": "Ca", "film": "TaN Fm-3m", "fit": 1}, "method": "One abrupt interface between two stoichiometric slabs in vacuum, at 0 K, with the film strained to the substrate. Indices are on the axes of each space group's standard setting. Each crystal was relaxed beforehand in r²SCAN+rVV10 in VASP. The learned potential PET-MAD ranked its faces and endings, and with D3 chose the arrangement, and but for magnetic metals and some other magnets set the film's thinning and inner displacements and each slab's far face, which DFT holds as they are. r²SCAN+rVV10 in our DFT code (PAW, 480 eV, dipole correction) relaxed up to 6 Å on each side of the interface, and the same atoms of each slab alone, for up to three pairs of endings. The values are those of the pair with the highest work of separation less the cost of its two cuts, which is the potential's less what the bare slabs gain in DFT.", "check_against_measurements": {"summary": "The works were compared with published values for 30 pairs. The 6 pairs of solid elements, whose values rest on estimated surface energies, were 0.27 J/m² off (root mean square), but the 24 of a metal on a carbide, nitride or boride, mostly measured as liquid drops and then raised by 28% (the median by which the solid metals' calculated surface energies exceed their liquids' measured surface tensions), were 1.3 J/m² too high on average, and their differences hardly beat predicting none (1.15 against 1.26 J/m²). The work functions of 41 faces, nearly all of elements, were 0.31 eV off, and 0.11 eV too low on average. Works between other compounds, and the distance, are unchecked. About a fifth of the library was added after this comparison: most of its magnets, ordered alloys and semimetals, every crystal of over 24 atoms, and those with Pr, Nd or a noble gas.", "properties": {"work of separation": {"bar": "missed, with an error in a change of 1.18 J/m², against a bar of 0.45 and 1.44 for predicting no change", "least_change_taken_as_resolved": "1.45 J/m²"}, "contact potential": {"bar": "missed, with an error in a change of 0.41 eV, against a bar of 0.30 and 0.82 for predicting no change", "least_change_taken_as_resolved": "0.45 eV"}}}, "warnings": ["Nothing tests how far the two crystals would react in time, or whether this interface could be grown. Other faces, endings or oxygen contents can give very different values."], "substrate": {"formula": "Ca", "space_group": "Fm-3m", "lattice_lengths_A": [5.555, 5.555, 5.555], "face": "(100)", "cells_in_the_ending": 1, "outer_planes_before_relaxing": "Ca, Ca at 2.8 Å", "bare_work_function_eV": 2.85}, "film": {"formula": "TaN", "space_group": "Fm-3m", "lattice_lengths_A": [4.389, 4.389, 4.389], "face": "(100)", "cells_in_the_ending": 1, "outer_planes_before_relaxing": "TaN, TaN at 2.2 Å", "on_the_relaxed_bare_face": "each element's outermost atom lies at a depth of 0.0 Å for N and 0.4 Å for Ta", "note": "The lattice lengths are the unstrained crystal's, and the bare levels the strained film's.", "bare_work_function_eV": 3.1}, "fit": "8 cells of TaN(100) on 5 of Ca(100), with [010] along [01-3], in 77.1 Å² and 121 atoms; the film is strained by +0.1% and +0.1% in the plane and +0.3% along its normal", "values": {"work_of_separation_J_per_m2": 1.39, "shortest_distance_across_A": 2.38, "contact_potential_eV": 0.25}, "standard_errors": {}, "definitions": {"work_of_separation_J_per_m2": "The energy to part the interface into two relaxed slabs, with the film still strained.", "shortest_distance_across_A": "The shortest distance between an atom of the substrate and one of the film.", "contact_potential_eV": "The film's work function less the substrate's, on the bare faces that join."}, "search": ["the learned potential PET-MAD, with D3's dispersion, relaxed 32 placings, and has a work of separation of 1.29 J/m² for this one", "TaN ends, before relaxing and in one cell of its face, in TaN, TaN at 2.2 Å"], "other_endings": [], "bonding": "shortest distance across 2.38 Å (N–Ca, the film's atom first); contacts within 1.17 times their covalent radii and 0.7 Å of both atoms' shortest: N–Ca 6.5 per nm² at 2.38–2.45 Å, Ta–Ca 1.3 per nm² at 3.12 Å", "structure": {"cell_A": [[3.928, 7.856, 0.0], [-7.856, 3.928, 0.0], [0.0, 0.0, 38.4]], "symbols": "Ca Ca Ca Ca Ca Ca Ca Ca Ca Ca Ca Ca Ca Ca Ca Ca Ca Ca Ca Ca Ca Ca Ca Ca Ca Ta N Ta N Ta N Ta N Ta N Ta N Ta N Ta N Ta N Ta N Ta N Ta N Ta N Ta N Ta N Ta N Ta N Ta N Ta N Ta N Ta N Ta N Ta N Ta N Ta N Ta N Ta N Ta N Ta N Ta N Ta N Ta N Ta N Ta N Ta N Ta N Ta N Ta N Ta N Ta N Ta N Ta N Ta N Ta N Ta N Ta N Ta N Ta N", "substrate_atoms": 25, "positions_from_the_learned_potential_A": [[-3.93, 3.92, 6.68], [-1.97, 5.89, 9.36], [-3.93, 3.93, 12.12], [-2.0, 5.95, 14.88], [-3.83, 3.51, 17.87], [-3.93, 7.85, 6.68], [-1.97, 9.82, 9.36], [-3.93, 7.86, 12.12], [-2.0, 9.78, 15.07], [-4.39, 6.94, 17.91], [-3.93, 11.78, 6.68], [-5.89, 5.89, 9.36], [0.0, 0.0, 12.12], [-5.89, 5.87, 14.74], [0.3, 0.95, 17.89], [-0.0, 3.92, 6.68], [1.96, 5.89, 9.36], [-0.0, 3.93, 12.12], [2.02, 5.86, 15.0], [-0.44, 4.4, 17.85], [-0.0, 7.85, 6.68], [-1.97, 1.96, 9.36], [-0.0, 7.86, 12.12], [-1.94, 2.01, 14.84], [0.74, 8.0, 17.91], [-4.68, 6.32, 31.36], [1.21, 3.38, 31.72], [1.25, 3.4, 29.44], [-4.64, 6.35, 29.18], [-4.7, 6.33, 26.97], [1.18, 3.38, 27.18], [1.14, 3.44, 24.98], [-4.76, 6.41, 24.71], [-4.74, 6.38, 22.49], [1.13, 3.44, 22.75], [1.32, 3.39, 20.49], [-4.58, 6.41, 20.29], [-2.71, 10.25, 31.36], [3.18, 7.3, 31.72], [3.21, 7.33, 29.44], [-2.68, 10.28, 29.18], [-2.74, 10.26, 26.97], [3.15, 7.31, 27.18], [3.11, 7.39, 24.98], [-2.79, 10.34, 24.71], [-2.75, 10.32, 22.52], [3.11, 7.39, 22.75], [3.17, 7.22, 20.54], [-2.68, 10.32, 20.19], [-3.7, 3.37, 31.36], [-5.66, 4.36, 31.72], [-5.62, 4.38, 29.44], [-3.66, 3.4, 29.18], [-3.72, 3.38, 26.97], [-5.69, 4.36, 27.18], [-5.54, 4.35, 24.98], [-3.57, 3.36, 24.69], [-3.59, 3.37, 22.47], [-5.54, 4.34, 22.75], [-5.64, 4.36, 20.51], [-3.69, 3.42, 20.28], [-0.75, 4.36, 31.36], [-2.71, 5.34, 31.72], [-2.68, 5.36, 29.44], [-0.72, 4.39, 29.18], [-0.77, 4.37, 26.97], [-2.75, 5.35, 27.18], [-2.78, 5.41, 24.97], [-0.83, 4.44, 24.69], [-0.81, 4.41, 22.47], [-2.79, 5.41, 22.73], [-2.64, 5.45, 20.47], [-0.69, 4.36, 20.25], [-1.73, 7.3, 31.36], [-3.7, 8.29, 31.72], [-3.66, 8.31, 29.44], [-1.7, 7.33, 29.18], [-1.75, 7.31, 26.97], [-3.73, 8.29, 27.18], [-3.58, 8.27, 24.98], [-1.6, 7.29, 24.71], [-1.64, 7.29, 22.51], [-3.6, 8.25, 22.77], [-3.6, 8.44, 20.58], [-1.69, 7.35, 20.21], [1.21, 8.28, 31.36], [-0.75, 9.27, 31.72], [-0.71, 9.29, 29.44], [1.25, 8.31, 29.18], [1.19, 8.29, 26.97], [-0.78, 9.27, 27.18], [-0.81, 9.35, 24.98], [1.14, 8.37, 24.7], [1.16, 8.35, 22.49], [-0.79, 9.35, 22.76], [-0.81, 9.27, 20.53], [1.2, 8.26, 20.28], [0.23, 1.41, 31.36], [-1.73, 2.39, 31.72], [-1.7, 2.42, 29.44], [0.27, 1.44, 29.18], [0.21, 1.42, 26.97], [-1.76, 2.4, 27.18], [-1.62, 2.38, 24.97], [0.36, 1.39, 24.7], [0.33, 1.4, 22.48], [-1.62, 2.37, 22.72], [-1.72, 2.4, 20.42], [0.25, 1.39, 20.28], [2.2, 5.34, 31.36], [0.23, 6.32, 31.72], [0.27, 6.35, 29.44], [2.23, 5.37, 29.18], [2.17, 5.35, 26.97], [0.2, 6.33, 27.18], [0.34, 6.31, 24.98], [2.32, 5.32, 24.72], [2.27, 5.33, 22.53], [0.33, 6.32, 22.77], [0.28, 6.28, 20.54], [2.24, 5.33, 20.23]], "relaxed_positions_A": [[-3.93, 3.92, 6.68], [-1.97, 5.89, 9.36], [-3.93, 3.93, 12.12], [-2.02, 5.96, 14.83], [-3.86, 3.52, 17.82], [-3.93, 7.85, 6.68], [-1.97, 9.82, 9.36], [-3.93, 7.86, 12.12], [-1.98, 9.76, 15.0], [-4.38, 6.97, 17.85], [-3.93, 11.78, 6.68], [-5.89, 5.89, 9.36], [0.0, 0.0, 12.12], [-5.9, 5.87, 14.73], [0.3, 0.65, 17.74], [-0.0, 3.92, 6.68], [1.96, 5.89, 9.36], [0.0, 3.93, 12.12], [2.03, 5.87, 14.94], [-0.4, 4.28, 17.61], [-0.0, 7.85, 6.68], [-1.97, 1.96, 9.36], [0.0, 7.86, 12.12], [-1.95, 1.99, 14.81], [0.67, 8.02, 17.9], [-4.89, 6.26, 31.23], [1.0, 3.32, 31.59], [1.03, 3.34, 29.31], [-4.86, 6.29, 29.06], [-4.92, 6.27, 26.85], [0.97, 3.32, 27.05], [1.23, 3.48, 24.87], [-4.71, 6.33, 24.63], [-4.74, 6.26, 22.41], [1.21, 3.45, 22.6], [1.18, 3.41, 20.44], [-4.65, 6.42, 20.21], [-2.93, 10.19, 31.23], [2.96, 7.24, 31.59], [3.0, 7.27, 29.31], [-2.89, 10.22, 29.06], [-2.95, 10.2, 26.85], [2.93, 7.25, 27.05], [3.2, 7.44, 24.88], [-2.75, 10.26, 24.61], [-2.78, 10.26, 22.39], [3.18, 7.41, 22.6], [3.16, 7.16, 20.44], [-2.76, 10.36, 19.98], [-3.91, 3.31, 31.23], [-5.87, 4.3, 31.59], [-5.84, 4.32, 29.31], [-3.88, 3.34, 29.06], [-3.93, 3.32, 26.85], [-5.91, 4.3, 27.05], [-5.63, 4.34, 24.88], [-3.63, 3.45, 24.6], [-3.74, 3.47, 22.4], [-5.73, 4.31, 22.63], [-5.72, 4.47, 20.44], [-3.72, 3.42, 20.22], [-0.96, 4.3, 31.23], [-2.93, 5.28, 31.59], [-2.89, 5.3, 29.31], [-0.93, 4.32, 29.06], [-0.99, 4.3, 26.85], [-2.96, 5.29, 27.05], [-2.69, 5.46, 24.88], [-0.78, 4.38, 24.57], [-0.81, 4.34, 22.34], [-2.73, 5.39, 22.6], [-2.63, 5.42, 20.41], [-0.74, 4.37, 19.96], [-1.95, 7.24, 31.23], [-3.91, 8.23, 31.59], [-3.88, 8.25, 29.31], [-1.91, 7.27, 29.06], [-1.97, 7.25, 26.85], [-3.94, 8.23, 27.05], [-3.66, 8.26, 24.87], [-1.66, 7.38, 24.61], [-1.74, 7.35, 22.41], [-3.77, 8.25, 22.62], [-3.63, 8.42, 20.51], [-1.72, 7.35, 20.08], [1.0, 8.22, 31.23], [-0.96, 9.21, 31.59], [-0.93, 9.23, 29.31], [1.03, 8.25, 29.06], [0.98, 8.23, 26.85], [-1.0, 9.21, 27.05], [-0.73, 9.39, 24.87], [1.18, 8.31, 24.65], [1.17, 8.24, 22.43], [-0.73, 9.33, 22.58], [-0.96, 9.33, 20.41], [1.15, 8.3, 20.28], [0.02, 1.35, 31.23], [-1.95, 2.33, 31.59], [-1.91, 2.36, 29.31], [0.05, 1.38, 29.06], [-0.01, 1.36, 26.85], [-1.98, 2.34, 27.05], [-1.69, 2.4, 24.87], [0.29, 1.5, 24.57], [0.23, 1.49, 22.36], [-1.8, 2.38, 22.54], [-1.66, 2.43, 20.35], [0.19, 1.37, 20.08], [1.98, 5.28, 31.23], [0.02, 6.26, 31.59], [0.05, 6.28, 29.31], [2.02, 5.31, 29.06], [1.96, 5.29, 26.85], [-0.01, 6.27, 27.05], [0.26, 6.3, 24.88], [2.27, 5.42, 24.63], [2.15, 5.44, 22.46], [0.16, 6.31, 22.64], [0.19, 6.25, 20.49], [2.19, 5.3, 20.17]], "largest_force_eV_per_A": 0.068}, "run_times": ["structure search with the learned potential PET-MAD and D3 (121 atoms): 179 s on 16 vCPUs (AMD EPYC).", "r²SCAN+rVV10 relaxation of a slab in our DFT code, 3 runs (96 to 121 atoms): 202 to 1,146 s each on 16 vCPUs (Intel Xeon).", "r²SCAN+rVV10 single point of a slab in our DFT code, 2 runs (96 to 121 atoms): 185 to 234 s each on 16 vCPUs (Intel Xeon).", "r²SCAN+rVV10 relaxation of a slab in our DFT code (25 atoms): 111 s on 16 vCPUs (Intel Xeon).", "r²SCAN+rVV10 single point of a slab in our DFT code (25 atoms): 96 s on 16 vCPUs (Intel Xeon)."]}